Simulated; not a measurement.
{"formula": "CsI", "space_group": "Pm-3m", "property": "an insulator's quasiparticle gap, as photoemission measures it", "method": {"name": "G₀W₀, starting from the crystal as relaxed in r²SCAN+rVV10", "program": "dft", "settings": {"start": "r²SCAN"}, "as_run": ["G₀W₀ from r²SCAN, by the DFT code, on the structure that r²SCAN+rVV10 relaxed in the DFT code, with the screening's full dependence on frequency and without spin–orbit coupling or phonons."], "by_quantity": ["band gap, least direct gap: G₀W₀ from r²SCAN"], "in_general": "One step of many-body perturbation theory corrects a starting functional's band edges for screened exchange and correlation. Excitons, phonons and spin–orbit coupling, which usually lower absorption edges, are left out. Started from r²SCAN it averaged 0.1 eV above 24 simple solids' measured gaps, and started from HSE06 0.3, scattering by 0.2. From r²SCAN, shallow filled d levels left gaps too narrow, by 1.4 eV in CuCl and 0.5 in ZnO, probably partly because our basis is incomplete. The DFT code calculates the quasiparticle levels. Our own scripts extrapolate them in plane waves and k-points, interpolate the corrections onto the crystal's denser bands, and for heavy atoms may estimate spin–orbit coupling from its effect in r²SCAN."}, "notes": ["G₀W₀ from r²SCAN, by the DFT code, on the structure that r²SCAN+rVV10 relaxed in the DFT code, with the screening's full dependence on frequency and without spin–orbit coupling or phonons."], "structure": {"cell": {"a": 4.537}, "sites": [["Cs", "1a", 0, 0, 0], ["I", "1b", 0.5, 0.5, 0.5]], "relaxed_in": "r²SCAN+rVV10", "starting_structure": "a measured one from the Crystallography Open Database"}, "values": {"band_gap_by_G₀W₀_from_r²SCAN_in_eV": 6.33, "least_direct_gap_by_G₀W₀_from_r²SCAN_in_eV": 6.42, "excess_of_the_least_direct_gap_over_the_band_gap_by_G₀W₀_from_r²SCAN_in_eV": 0.08}, "notes_on_the_results": {"notes": ["Band gap by G₀W₀: 6.33 eV, indirect, from M to Γ. The least direct gap is 6.42 eV, at Γ.", "In r²SCAN without rVV10, G₀W₀'s two edge states lie 4.69 eV apart. That is 0.10 eV more than r²SCAN's gap, so they aren't both r²SCAN's own band edges. With bare exact exchange in place of r²SCAN's exchange and correlation they would lie 11.0 eV apart, so screening takes back 4.6 eV. The quasiparticles' weights Z are 0.81 at the top and 0.85 at the bottom.", "Convergence: 64 k-points, with the screening and the empty bands cut off at 100 eV, give an unconverged 6.18 eV. Extrapolating the mesh, from 32 and 64 points, changes that by +0.02 eV. Extrapolating the basis, by runs with harder PAW files and cutoffs of up to 400 eV on a coarser mesh, and by a remainder that is fitted to higher cutoffs in small cells, changes it by +0.13 eV. The numerical error is about ±0.06 eV, mostly from the basis.", "Spin–orbit coupling narrows r²SCAN's gap by 0.25 eV, and with its effect on each edge G₀W₀ would give about 6.09 eV."], "on_the_method": {"caveats": ["The numerical error is about ±0.06 eV, mostly from the basis."], "uncertainty_of_the_calculation": {"band gap": "0.06 eV"}}}, "run_times": {"this_calculation": ["G₀W₀@r²SCAN quasiparticle energies with their ground state, 6 runs (2 atoms): from 4 s (4 k-points, 225 bands, 100 eV screening cutoff) to 3.6 min (4 k-points, 1,709 bands, 400 eV screening cutoff) on 4 vCPUs (Intel Xeon), summing to 4.8 min.", "r²SCAN+rVV10 single point with band energies (2 atoms, 5×5×5 k-mesh, bands at 6 k-points): 2 s on 4 vCPUs (Intel Xeon).", "r²SCAN single point, 2 runs (2 atoms): 2 s (5×5×5 k-mesh) and 2 s (500 k-points) on 4 vCPUs (Intel Xeon).", "r²SCAN single point with band energies, 2 runs (2 atoms, 5×5×5 k-mesh): 2 s (bands at 51 k-points) and 2 s (bands at 20 k-points) on 4 vCPUs (Intel Xeon).", "r²SCAN+SOC single point with band energies (2 atoms, 5×5×5 k-mesh, with a search for the band edges over many further k-points): 12 s on 4 vCPUs (Intel Xeon).", "Together these used 21 vCPU-minutes."]}}